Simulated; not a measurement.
{"formula": "BiAlTeO6", "space_group": "P-31c", "property": "orbital make-up of the electronic states", "method": {"name": "r²SCAN, with Löwdin's projections of the states", "program": "our DFT code", "known_error": "In our tests on 61 crystals, our DFT code and VASP agreed within 0.05 eV on a centre and 1 point on a share nine times in ten, but another choice of orbitals often changes a share by 10 to 60% of itself, and typically moves a centre by 0.1 eV, or by 0.3 for an early metal's d and 0.7 for a metal's p."}, "notes": ["Our DFT code projects the states on free atoms' orbitals, made orthogonal by Löwdin's method, and our own script averages over energy, so counts and shares are approximate.", "A shell's centre is the mean energy of the middle 80% of its filled states, over all its element's atoms, and its marks are the means around their 10% and 90% points. Its count includes its share of the bonds, so a formally empty shell has one too.", "What a shell has below the lowest energy that is counted, as in the 2s bands of N, O and F, is left out, so its count can be short.", "Energies are from the valence-band top, and states are counted down to −12 eV, or −17 for Bi 6s and Te 5s. A shell may have gaps between its marks, so its centre is a mean and needn't be a level. Weight in a distant band can pull a mark far out, and the centre too.", "The shares of the highest filled and the lowest empty state are means over any states that are degenerate with them. Those within 0.3 eV can differ, since a flatter band nearby can outweigh that state.", "The rest of the states lies in shells that aren't named, such as most elements' outer s, or in no orbital, as between the atoms.", "These states are calculated without spin–orbit coupling, which would split Bi 6p and Te 5p.", "The remaining notes are on the crystal's structure and ground state.", "With spin–orbit coupling a gap in r²SCAN is usually too narrow, so it needn't be nearer the real one than the gap without."], "values": {"filled_shells": {"Bi 6s": {"electrons_per_atom": 1.9, "centre_eV": -8.24, "lower_mark_eV": -10.7, "upper_mark_eV": -0.8}, "Bi 6p": {"electrons_per_atom": 1.2, "centre_eV": -4.37, "lower_mark_eV": -6.6, "upper_mark_eV": -2.5}, "Al 3p": {"electrons_per_atom": 0.6, "centre_eV": -4.48, "lower_mark_eV": -6.6, "upper_mark_eV": -2.6}, "Te 5s": {"electrons_per_atom": 0.7, "centre_eV": -10.0, "lower_mark_eV": -10.9, "upper_mark_eV": -8.3}, "Te 5p": {"electrons_per_atom": 1.3, "centre_eV": -5.96, "lower_mark_eV": -6.5, "upper_mark_eV": -4.1}, "O 2p": {"electrons_per_atom": 5.1, "centre_eV": -3.21, "lower_mark_eV": -6.6, "upper_mark_eV": -1.3}}, "shares_within_0.3_eV_of_the_valence_band_top_percent": {"O 2p": 77, "Bi 6s": 18, "Bi 6p": 1, "the rest": 3}, "shares_within_0.3_eV_of_the_conduction_band_bottom_percent": {"O 2p": 34, "Te 5s": 25, "Bi 6p": 23, "the rest": 18}, "shares_of_the_highest_filled_state_percent": {"O 2p": 79, "Bi 6s": 19, "the rest": 2}, "shares_of_the_lowest_empty_state_percent": {"O 2p": 31, "Bi 6p": 25, "Te 5s": 24, "the rest": 20}}, "structure": {"cell": {"a": 5.078, "c": 10.037}, "sites": [["Bi", "2b", 0, 0, 0], ["Al", "2c", "1/3", "2/3", 0.25], ["Te", "2d", "2/3", "1/3", 0.25], ["O", "12i", 0.0024, 0.3749, 0.1447]], "relaxed_in": "r²SCAN", "starting_structure": "a calculated one from the Alexandria database"}, "ground_state": {"method": "r²SCAN", "program": "our DFT code", "energy_above_hull_meV_per_atom": 0, "magnetic_order": "none"}, "notes_on_the_results": {"notes": ["The remaining notes are on the crystal's structure and ground state.", "Without spin–orbit coupling, a wide gap in r²SCAN of an oxide of Bi is typically within about 10% of the measured edge of absorption."]}, "run_times": {"this_property": ["Our DFT code, r²SCAN single point with density of states (18 atoms, 108 k-points, 1,014-point k-mesh for the density of states): 17 s on 16 vCPUs (AMD EPYC)."]}}